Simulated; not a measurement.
{"film": "amorphous In–Ga–Zn oxide (In:Ga:Zn = 3:1:1)", "defect": "one added H", "method": "Plane-wave PAW DFT in VASP 6.6.1, with the potentials In_d, Ga_d_GW, Zn, O and H, at 450 eV, in a periodic amorphous cell of about 72 metal atoms, made self-consistent at the one k-point (¼, ¼, ¼). Each run begins with a rough one in PBEsol, which in a charged cell gives a BRMIX warning, as it starts from neutral atoms. Every run is a single point at a structure that r²SCAN relaxed in our DFT code, in a cell that a learned potential had quenched. A defect's structure is a minimum from a search about one site. It needn't be the lowest there, nor its charge the stable one. The cell has one defect for about 100 O, and a uniform background cancels any charge. Its O are matched to the perfect film's by the least movement, which also names any vacant site, and a distance from the defect is from the nearest of that site and its H. r²SCAN and LAK are meta-GGAs, and HSE06 is a screened hybrid. A quadrupole coupling, as NMR sees it, is C_Q = eQV_zz/h, where V_zz is the largest principal value in size of the electric field gradient at the nucleus, with the atoms at rest and no spin. η is that tensor's asymmetry, from 0 to 1, and near 1 the sign of C_Q means little. Q is 2.85783 for ²H, −25.58 for ¹⁷O, 772 for ¹¹⁵In, 107 for ⁷¹Ga and 122 for ⁶⁷Zn, in mb (Pyykkö, Mol. Phys. 116, 1328, 2018), the last good to 8%. The cores are frozen, so their polarisation is left out. The atoms described are any H, any hydroxyl's O, the nearest metal to any H on metal and, where electrons are trapped, the nearby metal or pair of metals whose spheres gain most s electrons in r²SCAN. Beside an H, those must also match the metals that hold the electrons in our DFT code. If that leaves no O or no metal, the most changed one is added, which is that within 4 Å whose 1s level the defect moves most, up or down. In, Ga and Zn count as bonded to O within 2.65, 2.35 and 2.5 Å, and to H within 2.45, 2.2 and 2.25, and H to O within 1.3.", "film's_making": "The film is modelled by 8 cubic, periodic and stoichiometric cells of 168 atoms, with no surface and no hydrogen of their own. A learned potential cooled each from a melt, at 10 K/ps from 1,900 to 700 K, at no pressure. r²SCAN relaxed the cells to zero pressure, though a cube keeps a shear stress of about 1 GPa, and aged them: it put a vacancy (neutral, and +2) or a proton at each O, or a hydride beside each metal atom, relaxed, undid that and relaxed again, and kept any form that was over 0.04 eV lower with no O–O or metal–metal bond. A wider search can still find lower ones. A sputtered or ALD film isn't made so, and its structure may differ.", "known_errors": "Against PySCF's r²SCAN with all electrons in 11 small molecules, the gradients at In, Ga and Zn were on average 10 to 12% too small with the usual potentials, and 2 to 4% with semicore ones, which free the next s and p shells. With either they were about 4% too small at O, and 3% too large at H. In four cells of amorphous InGaZnO₄, semicore potentials raised In's by 10%, Ga's by 9% and Zn's by 4%. No value here is corrected for that. In five defects' cells with the usual potentials, a cutoff of 600 eV or four k-points moved an element's in r²SCAN by under 1% on average. No larger cell was tried, and no second code has repeated a film.", "lab_check": "Against seven measured couplings of Zn, Ga and O in crystalline oxides and hydroxides, r²SCAN's median miss was 20%, which misses our bar of 15%, LAK's 20% and HSE06's 18%. r²SCAN's were 20 to 26% too small at three Ga, 43% at the one Zn, and up to 17% too large at three O. With semicore potentials, which we tried afterwards, its median miss was 18%. We found none at In or H, or in a film.", "series": "Quadrupole couplings: added H atoms in amorphous In–Ga–Zn oxide (In:Ga:Zn = 3:1:1)", "cell": {"name": "cell 4, site 144", "atoms_with_no_defect": "In42 Ga14 Zn14 O98", "side_Å": 13.01, "film's_density_g/cm³": 6.27}, "charge": "−1", "hydrogen_is": "a hydroxyl", "atoms_within_4_Å_of_the_defect_or_described_below,_by_their_numbers_in_this_cell,_xyz_in_Å": "H 168: 0.00 0.00 0.00; O 144: 0.40 0.85 -0.39; O 155: -0.82 -0.99 0.91; In 23: -0.76 1.90 1.03; Zn 57: -0.14 0.44 -2.29; Zn 56: 2.15 1.17 0.87; In 9: 0.90 -1.76 1.87; In 21: -1.06 -2.52 -0.62; O 102: -0.29 -1.55 -2.35; O 151: -2.62 1.08 0.77; O 92: 0.87 1.84 2.30; O 126: 2.62 -0.57 1.52; O 103: -2.13 0.66 -2.30; O 143: 0.62 -3.24 0.42; In 6: -2.62 -0.74 2.07; O 94: 3.27 -1.00 -1.22; O 125: 3.12 1.97 -0.60; Zn 64: 3.01 0.61 -2.15; Ga 47: -3.42 1.13 -1.07; O 139: 1.43 1.07 -3.32; O 120: 0.26 -0.81 3.80; Zn 59: -2.99 0.73 4.28", "about_this_form": ["A wider search in r²SCAN has since found a lower form at this site and charge.", "In r²SCAN this form's highest filled level lies over the conduction edge or within 0.3 eV of it, so in a larger cell the band may take its electrons.", "Its H is bonded as at charge +1, and metals nearby trap the two further electrons. Except in Ga-rich films with no In, such forms nearly always lie over their site's form at +1 in HSE06, even with the Fermi level at the conduction edge."], "nuclei": [{"nucleus": "²H of atom 168", "is": "a hydroxyl's H", "neighbours_(and_how_many_O_each_metal_has)": "nearest O at 1.013 and 1.58 Å; its O has Zn at 2.01 Å (4 O), In at 2.12 Å (4 O), Zn at 2.18 Å (5 O)", "C_Q_MHz": {"r²SCAN": 0.165, "LAK": 0.161, "HSE06": 0.165}, "η": {"r²SCAN": 0.08, "LAK": 0.09, "HSE06": 0.08}}, {"nucleus": "¹⁷O of atom 144", "is": "a hydroxyl's O", "neighbours_(and_how_many_O_each_metal_has)": "Zn at 2.01 Å (4 O), In at 2.12 Å (4 O), Zn at 2.18 Å (5 O); H at 1.013 Å", "from_the_defect_Å": 1.01, "in_the_perfect_film": "Zn at 1.96 Å (4 O), Zn at 2.06 Å (5 O), In at 2.08 Å (5 O), Zn at 2.14 Å (4 O)", "moved_from_there_Å": 0.65, "in_the_perfect_film_in_r²SCAN": {"C_Q_MHz": 3.46, "η": 0.24}, "C_Q_MHz": {"r²SCAN": -3.09, "LAK": -3.49, "HSE06": 3.09}, "η": {"r²SCAN": 0.95, "LAK": 0.78, "HSE06": 0.99}}, {"nucleus": "¹¹⁵In of atom 6", "is": "a metal with a share of the trapped electrons", "neighbours": "O at 2.15, 2.18, 2.24 and 2.26 Å; nearest metal Zn at 2.68 Å", "from_the_defect_Å": 3.42, "in_the_perfect_film": "O at 2.08, 2.10, 2.16, 2.20 and 2.25 Å; nearest metal In at 3.28 Å", "moved_from_there_Å": 0.72, "s_electrons_gained_in_r²SCAN": 0.14, "in_the_perfect_film_in_r²SCAN": {"C_Q_MHz": 299, "η": 0.85}, "C_Q_MHz": {"r²SCAN": 157, "LAK": 164, "HSE06": 170}, "η": {"r²SCAN": 0.5, "LAK": 0.63, "HSE06": 0.56}}, {"nucleus": "⁶⁷Zn of atom 59", "is": "a metal with a share of the trapped electrons", "neighbours": "O at 2.07, 2.18, 2.26 and 2.38 Å; nearest metal In at 2.68 Å", "from_the_defect_Å": 5.28, "in_the_perfect_film": "O at 1.99, 2.02, 2.07 and 2.08 Å; nearest metal In at 2.97 Å", "moved_from_there_Å": 0.29, "s_electrons_gained_in_r²SCAN": 0.08, "in_the_perfect_film_in_r²SCAN": {"C_Q_MHz": 10.7, "η": 0.5}, "C_Q_MHz": {"r²SCAN": -13.2, "LAK": -14.2, "HSE06": -14.4}, "η": {"r²SCAN": 0.83, "LAK": 0.72, "HSE06": 0.7}}], "other_atoms_within_4_Å": {"columns": "the atom (and its neighbours), its distance from the defect in Å, C_Q in MHz in the perfect film in r²SCAN, the same here in r²SCAN, LAK and HSE06, and η here in r²SCAN", "rows": ["O 155 (In3, was In4) 1.58 2.79 2.87 2.77 2.94 0.60", "In 23 (4 O, was 5 O) 2.29 -169 393 387 412 0.28", "Zn 57 (4 O) 2.34 20.6 -14.9 -15.1 -15.6 0.72", "Zn 56 (5 O) 2.59 17.8 -19.2 -19.6 -19.8 0.75", "In 9 (5 O) 2.72 211 218 217 232 0.94", "In 21 (6 O) 2.81 220 166 163 173 0.82", "O 102 (In3Zn) 2.83 2.62 2.57 2.36 2.63 0.82", "O 151 (In3Ga, was In3Zn) 2.94 -3.20 -3.11 -2.96 -3.40 0.80", "O 92 (In2Zn2) 3.07 4.26 4.23 3.98 4.42 0.36", "O 126 (In2GaZn) 3.08 2.44 -2.42 -2.30 -2.54 0.80", "O 103 (InGaZn) 3.21 4.79 4.97 4.68 5.14 0.79", "O 143 (In3) 3.32 5.33 4.85 4.37 5.18 0.50", "O 94 (Ga2Zn) 3.63 4.18 3.99 3.63 4.23 0.29", "O 125 (InZn3) 3.74 2.26 1.62 1.57 1.66 0.43", "Zn 64 (4 O) 3.75 -14.3 -18.0 -18.1 -18.6 0.50", "Ga 47 (5 O, was 4 O) 3.76 -24.1 -22.9 -23.1 -24.0 0.13", "O 139 (Zn4) 3.77 -0.81 0.59 0.58 0.58 0.82", "O 120 (In3Ga) 3.89 2.61 2.21 2.13 2.28 0.13"]}, "run_times": ["r²SCAN ground state, with core levels and field gradients, in VASP, 2 runs (168 to 169 atoms): 499 to 842 s each on 16 vCPUs (AMD EPYC, Intel Xeon).", "LAK ground state, with core levels and field gradients, in VASP (169 atoms): 768 s on 16 vCPUs (Intel Xeon).", "HSE06 ground state, with core levels and field gradients, in VASP (169 atoms): 2,565 s on 16 vCPUs (Intel Xeon)."]}